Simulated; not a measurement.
{"property": "capture of carriers at a defect's level", "host": "monoclinic ZrO₂", "formula": "ZrO2", "space_group": "P2_1/c", "defect": "Re on a site of Zr", "symbol": "Re_Zr", "level": "(-1/-2)", "method": "Every value is calculated by DFT, and not measured, in our plane-wave PAW DFT code. Each is under its method's name: the screened hybrid HSE06; DD-r²SCAN, which is r²SCAN with a share of 1/ε∞ = 0.206 of unscreened exact exchange; the middle-range hybrid HISS; or plain r²SCAN, whose gap is too narrow. The cell has 144 sites, on r²SCAN's lattice, with one mean-value k-point and smooth cutoffs centred on 510 eV (HSE06 and HISS) and 540 eV (DD-r²SCAN and r²SCAN). Each charge's start came from a search of many sites, shapes and spins in r²SCAN and HSE06. HSE06 relaxed those starts. To find two states that a downhill path joins, one charge's structure is then given the other charge and relaxed. Each method relaxed both states at those spins, and followed each along the line through the minima, with closed shells kept unpolarised. Lower electronic states were searched for at both minima's structures, and not at the other points. The points take a looser SCF tolerance than the default, which moved a test's energy by under 0.2 meV. Where the carrier leaves its orbital on the defect, the difference of the two curves is extended as a straight line. Levels have Kumagai and Oba's correction (Phys. Rev. B 89, 195205), and count from that method's own band edges. The ions beyond the cell are added, as a second vibration that a point charge displaces, to the relaxation energies, Huang–Rhys factors, light, barriers and cross-sections. Cross-sections follow Alkauskas, Yan and Van de Walle (Phys. Rev. B 90, 075202), on each method's anharmonic curves. All take HSE06's electron–phonon coupling with the bands within 26 meV of the edge, uncorrected for the cell's charge, and a point charge's Sommerfeld factor at HSE06's harmonic mean mass. That analysis is by our own code. There is no spin–orbit coupling, dispersion term, vibrational entropy or narrowing of the gap by vibrations.", "lab_check": {"result": "This kind missed most of the marks that were set before it was compared with measurements. Only its levels passed. The figures are HSE06's, mostly for Si, Ge and GaN, and no gate oxide or silicon nitride was checked.", "levels": "Passed in HSE06 and DD-r²SCAN, and missed in the other two. 55 of 57 were found, and missed by 0.13 eV on average (10% of the gap), and by up to 0.67. DD-r²SCAN's missed by 0.13, HISS's by 0.18 and r²SCAN's by 0.28. Differences within a host missed by 0.14 eV, which is 90% of their mean size, though those over 0.2 eV had the right sign in 93% of pairs. The only three in oxides (Ga₂O₃ and ZnO) were all about 0.4 eV too shallow (34 to 71% of their depth). HSE06's gaps of GaN and AlN are 8% too narrow, and the other hybrids' 5 to 16% too wide. Oxides' gaps may be further off.", "relaxation_energies": "Missed. 20 were too large by 0.17 eV on average (53% of the measured mean), as an offset and not a factor, and the other hybrids' were larger still. In GaN about 0.07 eV of that comes from how the measured ones are defined. Changes within a host were good to 28%, and those over 0.1 eV had the right sign in 96% of pairs. Ten phonon energies were 37% too low, largely as they leave out the ions beyond the cell.", "light": "Missed. All 16 energies were too low, by 0.45 eV on average (17%; DD-r²SCAN's missed by 12% and HISS's by 11%) and by up to 1.3 in ZnO, though changes over 0.2 eV within a host all had the right sign. Ten widths in GaN were within 11% on average, but their order was unreliable.", "cross_sections": "Missed badly. 30 of 44 got a value. The 16 that release under three times their relaxation energy were off by a median factor of 10, and by up to 10⁵. The other 14 were off by a median factor of about 6,000, and by up to 10¹⁰ or more, nearly all too low, as were all 7 at attractive centres.", "barriers": "Missed. The cross-sections' own had a value for only 11, which missed by 0.02 eV on average, or as much as their size. Of the 16 classical barriers on the curves, 8 were under 0.1 eV, and the rest were 0.12 to 2.3 eV. So a high barrier or a small cross-section here doesn't show that the real capture is slow."}, "known_error": "A random sample, of 69 levels of 25 defects, was repeated in HSE06 in a cell about twice as large, at one k-point. In gaps over 2 eV the levels moved by 0.3% of the gap on average, the relaxation energies by 1.5% of their mean and the barriers by 5% of theirs. In narrower gaps those were 1.3%, 7% and 27%, the last mostly in a few cases. Cross-sections typically moved under twofold, but at worst by over 10⁵ (in Ge). By the later, fuller set of those repeats, about one in nine distances between the minima, and one in seven Huang–Rhys factors, moved by 10% or more. Searching 26 crossings in all coordinates changed their barriers by about 20% of their mean, and lowered 5 by over 0.1 eV. In a small cell, VASP's HSE06 repeated 172 sums of the two relaxation energies to 0.3% of their mean in the wider gaps, and to 0.5% in the narrower. In one more it ended in another electronic state, and was 55% higher. A barrier that rests on an extended curve is rough. Searching 47 defects again, with three times the random moves, found a state that was over 0.1 eV lower at 5 of their 154 stable charges (3%), all in oxides.", "definitions": "Q is the mass-weighted distance along the straight line from the higher charge's minimum (x = 0) to the lower's (x = 1). A charge's relaxation energy is its energy at the other's structure above its own minimum. Its phonon energy is from the cell's curvature along Q about that minimum, and its Huang–Rhys factor counts the phonons in its relaxation. A barrier on the curves is the least classical energy at which the two states meet, with the carrier at its band's edge. Tunnelling or a crossing off the line can make a real activation energy far lower, and a repulsive centre's field adds to it. Marcus's is (released − λ)²/4λ, for the mean relaxation energy λ, where the two are within twofold. A capture is inverted if it releases more than the final charge's relaxation energy. Light's energies are vertical ones, between the level and that band's edge. They're given where they lie in the gap and both charges keep the carrier on the defect, and don't show that it glows. A width is at half height, for a Gaussian. It takes one vibration along the line for all those in the cell, and so is narrower than they would give wherever soft and stiff ones both take part. A cross-section is for direct capture by many phonons alone, into one final structure, and is the coefficient over √(3kT/m), with the density-of-states mass. It leaves out capture through excited or hydrogen-like states, other vibrations, Auger capture and light, so a real one can be far larger. The carrier is taken to be in its band, though many oxides trap holes by themselves. A host's atom between the sites, with an empty site beside it, has sometimes just swung aside by about 1 Å, with its bonds whole. A small v is a vacancy.", "notes_with_values_in_HSE06_unless_they_name_another_method": ["In this host HSE06 traps a hole with no defect, about 0.18 eV from its band's edge. So a defect binds one only by as much as its level is deeper than that.", "Some of these results are doubtful; see the notes after them."], "band_gap_eV": {"HSE06": 5.29, "DD-r²SCAN": 6.01, "HISS": 6.14, "r²SCAN": 4.15}, "level_above_valence_band_eV": {"HSE06": 4.79, "DD-r²SCAN": 5.28, "HISS": 5.81, "r²SCAN": 3.98}, "distance_between_the_minima_u½Å": {"HSE06": 3.3, "DD-r²SCAN": 3.5, "HISS": 5.38, "r²SCAN": 3.36}, "longest_move_of_an_atom_Å": {"HSE06": 0.26, "DD-r²SCAN": 0.27, "HISS": 0.37, "r²SCAN": 0.35}, "part_of_each_relaxation_energy_from_ions_beyond_the_cell_eV": 0.27, "states": [{"charge": -1, "net_spin_μB": 2, "structure_in_HSE06": "One Re lies 0.37 Å from a 7-fold site of Zr, with 6 O at 2.01 to 2.26 Å.", "relaxation_energy_eV": {"HSE06": 0.98, "DD-r²SCAN": 1.04, "HISS": 1.31, "r²SCAN": 0.87}, "phonon_energy_meV": {"HSE06": 23, "DD-r²SCAN": 23, "HISS": 27, "r²SCAN": 22}, "Huang_Rhys_factor": {"HSE06": 34.0, "DD-r²SCAN": 36.0, "HISS": 42.0, "r²SCAN": 30.0}}, {"charge": -2, "net_spin_μB": 1, "structure_in_HSE06": "One Re lies 0.43 Å from a 7-fold site of Zr, with 6 O at 2.01 to 2.36 Å and 1 Zr at 2.60 Å.", "relaxation_is_a_rough_one_from_an_extended_curve_in": "r²SCAN", "relaxation_energy_eV": {"HSE06": 0.87, "DD-r²SCAN": 0.93, "HISS": 0.96, "r²SCAN": 0.73}, "phonon_energy_meV": {"HSE06": 26, "DD-r²SCAN": 26, "HISS": 26, "r²SCAN": 23}, "Huang_Rhys_factor": {"HSE06": 26.0, "DD-r²SCAN": 28.0, "HISS": 30.0, "r²SCAN": 23.0}}], "electron_capture": {"reaction": "Re_Zr(-1) + e⁻ → Re_Zr(-2)", "centre": "repulsive", "energy_released_eV": {"HSE06": 0.5, "DD-r²SCAN": 0.73, "HISS": 0.33, "r²SCAN": 0.17}, "barrier_rests_on_an_extended_curve_in": "HISS", "barrier_on_the_curves_eV": {"HSE06": 0.05, "DD-r²SCAN": 0.01}, "Marcus's_barrier_eV": {"HSE06": 0.05, "DD-r²SCAN": 0.02, "HISS": 0.14, "r²SCAN": 0.12}, "absorbed_light_that_frees_the_carrier_eV": {"HSE06": 1.48, "DD-r²SCAN": 1.77, "HISS": 1.64, "r²SCAN": 1.04}, "direct_multiphonon_cross_section_at_300_K_cm²": {"HSE06": 1.3e-16, "DD-r²SCAN": 5.8e-16, "HISS": 8.9e-20, "r²SCAN": 6.1e-18}, "its_range_among_the_hybrids_in_decades": 3.8, "in_HSE06": {"coupling_eV_per_u½Å": 0.037, "coupling_taken_at": "Re_Zr(-2)", "Sommerfeld_factor_at_300_K": 0.012, "coefficient_at_300_K_cm³_per_s": 8.9e-10, "cross_section_cm²": {"150 K": 2.6e-17, "450 K": 2.8e-16}, "its_activation_energy_near_300_K_eV": 0.05}}, "hole_capture": {"reaction": "Re_Zr(-2) + h⁺ → Re_Zr(-1)", "centre": "attractive", "energy_released_eV": {"HSE06": 4.79, "DD-r²SCAN": 5.28, "HISS": 5.81, "r²SCAN": 3.98}, "barrier_on_the_curves_eV": {"HSE06": "over 2.5", "DD-r²SCAN": "over 2.5", "HISS": "over 2.5", "r²SCAN": "over 2.5"}, "Marcus's_barrier_eV": {"HSE06": "over 2.5", "DD-r²SCAN": "over 2.5", "HISS": "over 2.5", "r²SCAN": "over 2.5"}, "emitted_light_eV": {"HSE06": 3.81, "DD-r²SCAN": 4.24, "HISS": 4.5, "r²SCAN": 3.11}, "its_width_at_0_K_eV": {"HSE06": 0.48, "DD-r²SCAN": 0.48, "HISS": 0.46, "r²SCAN": 0.45}, "doubts_on_the_cross_section": "In HSE06 the capture releases over three times its relaxation energy, where one vibration gives far too little, and other routes usually take over. The coupling along the line is very weak, as it is where symmetry forbids it, so other vibrations, or a band just past the edge, may carry the capture. An attractive centre often captures much faster through its hydrogen-like states.", "direct_multiphonon_cross_section_at_300_K_cm²": {"HSE06": "under 1e-24", "DD-r²SCAN": "under 1e-24", "HISS": "under 1e-24", "r²SCAN": "under 1e-24"}, "in_HSE06": {"coupling_eV_per_u½Å": 0.0003, "coupling_taken_at": "Re_Zr(-2)", "Sommerfeld_factor_at_300_K": 26.0}}, "agreement_between_methods": {"the_level_lies": {"in the gap's upper half": "HSE06, DD-r²SCAN, HISS and r²SCAN"}, "the_lower_barrier_on_the_curves_is": {"the electron's": "HSE06, DD-r²SCAN, HISS and r²SCAN"}, "the_electron's_capture_is": {"not inverted": "HSE06, DD-r²SCAN, HISS and r²SCAN"}, "the_hole's_capture_is": {"inverted": "HSE06, DD-r²SCAN, HISS and r²SCAN"}, "range_of_λ_among_the_hybrids_as_percent_of_its_mean": 21}, "atoms_in_HSE06": {"orbital_that_takes_the_carrier": "By Löwdin's projections at x = 0.5 and one k-point, which can make like atoms differ, it has 70% on Re1 (mostly d), and 1% on the half of the atoms that is furthest from the defect.", "bonds_and_near_distances_that_change_most_Å_from_-1_to_-2": ["Zr1–O9 2.324 → 2.688", "Zr1–Re1 2.913 → 2.605", "O8–Zr1 2.246 → 2.433", "O6–Re1 2.262 → 2.357", "O7–Zr1 2.234 → 2.310", "Zr3–O9 2.273 → 2.204"], "columns": "atom | place at x = 0, in Å from the defect's middle | move to x = 1, in Å | moments at x = 0 and 1, in μB | Bader charges likewise", "nearest_atoms": ["Re1 | 0.00 0.00 0.00 | -0.03 -0.02 -0.05 | 1.64 0.89 | 1.93 1.59", "O1 | -1.72 1.02 0.14 | 0.06 0.10 0.13 | 0.05 0.01 | -1.28 -1.27", "O2 | -0.69 -0.95 -1.65 | 0.14 0.00 -0.11 | 0.05 0.03 | -1.27 -1.26", "O3 | -0.97 -1.52 1.00 | -0.03 -0.05 0.00 | 0.06 0.03 | -1.30 -1.30", "O4 | 1.18 1.44 -0.94 | 0.03 0.03 -0.02 | 0.06 0.03 | -1.35 -1.35", "O5 | 1.71 -1.20 -0.65 | 0.04 -0.02 -0.03 | 0.03 0.01 | -1.36 -1.37", "O6 | 0.82 1.27 1.68 | -0.02 0.04 0.02 | 0.02 0.01 | -1.35 -1.36", "Zr1 | -2.26 0.36 -1.80 | 0.16 -0.03 0.20 | -0.03 -0.05 | 2.65 2.45", "Zr2 | -2.82 2.55 0.78 | -0.02 0.02 0.03 | 0.01 0.00 | 2.70 2.68", "O7 | -3.97 1.47 -0.89 | 0.01 0.01 0.03 | 0.00 0.00 | -1.40 -1.41", "O8 | -3.01 -1.17 -3.27 | 0.01 0.00 -0.01 | 0.00 0.00 | -1.39 -1.39", "O9 | -3.45 1.39 -3.51 | -0.07 0.06 -0.07 | 0.00 0.00 | -1.39 -1.38", "Zr3 | -4.58 2.94 -2.29 | 0.03 -0.03 0.00 | 0.00 0.00 | 2.73 2.73"]}, "curves_in_HSE06": {"columns": "x | Q in u½Å | the cell's energy in eV above its own minimum, of Re_Zr(-1) | of Re_Zr(-2). Brackets mark a point that the curve leaves out, as one charge's electrons are changing their state there or before it, and a dash one that wasn't obtained.", "points": ["-1.47 | -4.85 | 2.642 | –", "-1.17 | -3.87 | 1.465 | –", "-0.85 | -2.80 | 0.661 | –", "-0.45 | -1.50 | 0.164 | (0.859)", "0.00 | 0.00 | 0.000 | 0.601", "0.25 | 0.83 | 0.043 | 0.369", "0.50 | 1.65 | 0.169 | 0.180", "0.75 | 2.48 | 0.386 | 0.050", "1.00 | 3.30 | 0.712 | 0.000", "1.43 | 4.72 | 1.599 | 0.191", "1.74 | 5.76 | 2.594 | 0.638", "2.06 | 6.79 | 3.964 | 1.435", "2.36 | 7.80 | 5.740 | 2.637"]}, "host_crystal": {"primitive_cell_Å": ["5.1534 0.0000 -0.0098", "0.0000 5.2249 0.0000", "-0.8617 0.0000 5.2606"], "supercell_matrix": [[-1, -2, -1], [1, -2, 1], [-2, 1, 1]], "nearest_image_Å": 12.5, "means_over_directions_in_r²SCAN": {"optical_permittivity": 4.86, "static_permittivity": 20.1, "mean_longitudinal_optical_phonon_meV": 87}, "masses_of_one_band_and_valley_in_HSE06": {"electron": {"density_of_states": 3.1, "harmonic_mean": 1.4}, "hole": {"density_of_states": 3.3, "harmonic_mean": 2.6}}}, "notes_on_the_results": {"notes_with_values_in_HSE06_unless_they_name_another_method": ["This Re_Zr(-1) lies 0.11 eV above the lowest that was found at that charge, and so is metastable. The level between the two charges' lowest states is at 4.90 eV from the valence band's edge.", "Re_Zr(-2) is never the lowest charge (a negative U), by at least 0.06 eV: -1 and -5 are equal at 4.84 eV from the valence band's edge.", "In the search for starts Re_Zr(-2) had another spin within 0.1 eV, so its spin is undecided.", "At the other charge's structure Re_Zr(-2) has a lower electronic state than the one whose values are given: by 0.12 eV in HISS (net spin 1 μB).", "In HISS the carrier changes its orbital on the defect between the minima. The curves keep to one orbital, so barriers beyond that change are less sure."]}, "run_times": ["HSE06 relaxation and search for lower electronic states in our DFT code (144 atoms): 57 s on one H200.", "HSE06 relaxation and search for lower electronic states in our DFT code, 3 runs (144 atoms): 41 to 57 s each on one H100.", "HSE06 in our DFT code: both charges' relaxations, the points of both curves, and the searches for lower electronic states (144 atoms): 277 s on one H100.", "HSE06 relaxation of the perfect supercell, and band edges in the primitive cell, in our DFT code (144 atoms): 16 s on one H200.", "HSE06 electron–phonon couplings with the band edges in our DFT code (144 atoms): 107 s on one H100.", "DD-r²SCAN in our DFT code: both charges' relaxations, the points of both curves, and the searches for lower electronic states (144 atoms): 396 s on one H100.", "DD-r²SCAN relaxation of the perfect supercell, and band edges in the primitive cell, in our DFT code (144 atoms): 24 s on one H200.", "HISS in our DFT code: both charges' relaxations, the points of both curves, and the searches for lower electronic states (144 atoms): 408 s on one H100.", "HISS relaxation of the perfect supercell, and band edges in the primitive cell, in our DFT code (144 atoms): 33 s on one H200.", "r²SCAN in our DFT code: both charges' relaxations, the points of both curves, and the searches for lower electronic states (144 atoms): 1,793 s on 32 vCPUs (AMD EPYC 9755).", "r²SCAN relaxation of the perfect supercell, and band edges in the primitive cell, in our DFT code (144 atoms): 12 s on 32 vCPUs (AMD EPYC)."]}